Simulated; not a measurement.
{"formula": "Tl4BiF7", "space_group": "C2/m", "property": "band gap", "method": {"name": "HSE06, without phonons or spin–orbit coupling, but for the values that name the coupling", "program": "dft", "known_error": "In our tests on ten halides of Tl or Pb, HSE06 without spin–orbit coupling missed the measured gap by 0.3 eV on average, either way."}, "notes": ["The change that spin–orbit coupling makes to the gap is from HSE06 made self-consistent with it.", "In our tests on five halides of Tl or Pb, HSE06's gap with the coupling was 0.4 to 1.0 eV narrower than the measured one.", "Coordinates of k are in the reciprocal axes of the conventional cell."], "structure": {"cell": {"a": 18.526, "b": 4.509, "c": 6.265, "beta": 110.86}, "sites": [["Tl", "4i", 0.2848, 0, 0.782], ["Tl", "4i", 0.4067, 0, 0.4382], ["Bi", "2a", 0, 0, 0], ["F", "2b", 0, 0.5, 0], ["F", "4i", 0.0787, 0, 0.7969], ["F", "4i", 0.1093, 0, 0.3148], ["F", "4i", 0.276, 0, 0.165]], "relaxed_in": "r²SCAN+rVV10", "starting_structure": "a calculated one from the Alexandria database"}, "values": {"band_gap_eV": 3.75, "gap_type": "indirect", "valence_top_at": "zone-boundary point k = (0.5, 0.5, 0)", "conduction_bottom_at": "zone-boundary point k = (1, 0, −0.5)", "least_direct_gap_eV": 3.97, "least_direct_gap_at": "zone-boundary point k = (1, 0, −0.5)", "band_gap_with_spin_orbit_eV": 3.56, "least_direct_gap_with_spin_orbit_eV": 3.68}, "ground_state": {"method": "r²SCAN+rVV10", "program": "dft", "energy_above_hull_meV_per_atom": 84, "band_gap_eV": 3.21, "band_gap_with_spin_orbit_eV": 3.01, "magnetic_order": "none"}, "run_times": {"this_property": ["HSE06 single point with band energies, 2 runs (12 atoms): 10 s (15 k-points, bands at 2 k-points) and 13 s (30 k-points, bands at 4 k-points) on 16 vCPUs (Intel Xeon).", "HSE06+SOC single point with band energies (12 atoms, 15 k-points, bands at 2 k-points): 66 s on 16 vCPUs (Intel Xeon).", "Together these used 24 vCPU-minutes."]}}